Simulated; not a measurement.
{"formula": "NaTlS3", "space_group": "Cm", "property": "relaxed structure and formation energy", "method": {"name": "r²SCAN+rVV10", "program": "our DFT code", "known_error": "On compounds with a large volume per atom in our tests, it missed measured formation enthalpies by 0.06 eV per atom and volumes by 1.7% on average. Its competing phases and elements may have used any of our builds. Put on one zero, their energies agreed within 0.13 meV per atom in nine of ten, but about one magnetic run in fifty ended in another state."}, "notes": ["A learned potential took the relaxation's first steps, and DFT finished it. No distortion of lower symmetry was looked for, except any that an order of spins or orbitals brings, so the crystal may be unstable against one.", "The values with spin–orbit coupling rest on a further run, with no atom moved. All the others leave it out. In our tests on six compounds, our DFT code and VASP differed by 0.01 eV per atom on average in the coupling's effect on the formation energy.", "The hull is built from a list of measured and predicted phases of these elements, in the same method. Most of those were relaxed by a learned potential and then loosely by DFT, which in a few left the potential's cell as it was.", "Without spin–orbit coupling, which lowers free atoms of Tl, Pb, Bi and Po, the cohesive energy is too high.", "A label such as S1 counts that element's sites, in the structure's order.", "The formation energy is relative to bcc Na, hcp Tl and orthorhombic S₈.", "Our list of phases has no other structure of this formula, so none was compared.", "The gap in r²SCAN+rVV10 is typically 20 to 30% too narrow, by our tests.", "With spin–orbit coupling a gap in r²SCAN+rVV10 is usually too narrow, so it needn't be nearer the real one than the gap without."], "values": {"formation_energy_eV_per_atom": -0.511, "energy_above_hull_meV_per_atom": 53, "cohesive_energy_eV_per_atom": 3.05, "band_gap_eV": 1.33, "gap_is_direct": false, "least_direct_gap_eV": 1.57, "density_g_per_cm3": 4.26, "volume_Å3_per_atom": 25.24, "magnetic_order": "none", "formation_energy_with_spin_orbit_eV_per_atom": -0.483, "band_gap_with_spin_orbit_eV": 1.16, "least_direct_gap_with_spin_orbit_eV": 1.34, "dimensions_of_bonding": 3, "is_polar": true, "nearest_neighbours_Å": {"S–S": 2.1, "Na–S": 2.81, "Tl–S": 3.06}, "neighbours": {"Na": "5 S (2 at 2.81, 2 at 2.83 and 1 at 2.92 Å) [1 more S at 3.22 Å]", "Tl": "8 S at 3.06 to 3.36 Å [2 more S at 3.96 Å]", "S1": "2 S at 2.10 Å (107° apart), 2 Na at 2.92 and 3.22 Å and 2 Tl at 3.22 and 3.35 Å", "S2": "1 S at 2.10 Å, 2 Na at 2.81 and 2.83 Å and 3 Tl (1 at 3.06, 1 at 3.31 and 1 at 3.36 Å)"}, "shortest_distances_of_other_pairs_Å": {"Na–Tl": 3.78}, "lowest_mixture_of_other_formulas": [{"formula": "NaTlS2", "space_group": "R-3m", "share_of_atoms": 0.48, "formation_energy_eV_per_atom": -0.702, "structure_is_by_analogy": true}, {"formula": "Tl2S5", "space_group": "P2_12_12_1", "share_of_atoms": 0.28, "formation_energy_eV_per_atom": -0.2, "structure_is_from": "the Materials Project"}, {"formula": "NaS2", "space_group": "I-42d", "share_of_atoms": 0.24, "formation_energy_eV_per_atom": -0.716, "structure_is_from": "the Materials Project"}], "energy_above_that_mixture_meV_per_atom": 53}, "structure": {"cell": {"a": 8.555, "b": 7.059, "c": 4.406, "beta": 108.47}, "sites": [["Na", "2a", 0, 0, 0], ["Tl", "2a", 0.4376, 0, 0.68], ["S", "2a", 0.7374, 0, 0.3856], ["S", "4b", 0.2633, 0.2618, 0.1218]], "relaxed_in": "r²SCAN+rVV10", "before_relaxation": {"source": "a calculated one from the Alexandria database", "space_group": "Cm", "cell": {"a": 8.926, "b": 7.122, "c": 4.571, "beta": 110.4}, "sites": [["Na", "2a", 0, 0, 0], ["Tl", "2a", 0.4462, 0, 0.6543], ["S", "2a", 0.7424, 0, 0.362], ["S", "4b", 0.2615, 0.2635, 0.1032]]}}, "notes_on_the_results": {"notes": ["Through its 5 S, Na shares a face with 1 Tl, edges with 4 Tl, and corners with 4 Na (Na–S–Na 159°) and 3 Tl. Through its 8 S, Tl shares faces with 1 Na and 2 Tl, edges with 4 Na, and corners with 3 Na and 8 Tl.", "The relaxed crystal is itself among the listed phases, one from Alexandria.", "No moments survive from a start with parallel spins.", "The band gap is indirect, from the zone-boundary point k = (1, 0, 0) to a point near k = (0.75, 0, −0.61). The least direct gap lies at a point near k = (0.6, 0, 0.37). Here k is in the reciprocal axes of the conventional cell."]}, "run_times": {"relaxation_and_ground_state": ["The learned potential PET-MAD, first guess at the structure, which DFT may not use (5 atoms): 15 s on 4 vCPUs (AMD EPYC).", "Our DFT code, r²SCAN+rVV10 single point, 2 runs (5 atoms): 6 s (75 k-points, spin-polarised) and 6 s (48 k-points) on 4 vCPUs (Intel Xeon 6975P-C).", "Our DFT code, r²SCAN+rVV10 relaxation, 2 runs (5 atoms): 11 s (75 k-points, 10 steps) and 19 s (324 k-points, 5 steps) on 4 vCPUs.", "Our DFT code, r²SCAN+rVV10 single point with band energies, 3 runs (5 atoms, 75 k-points): from 5 s (bands at 30 k-points) to 10 s (bands at 50 k-points) on 4 vCPUs, summing to 23 s.", "Our DFT code, r²SCAN+rVV10+SOC single point with band energies, 2 runs (5 atoms, 48 k-points): 7 s (bands at 12 k-points) and 23 s (with a search for the band edges over many further k-points) on 4 vCPUs (Intel Xeon).", "Together these used 7.3 vCPU-minutes."]}}